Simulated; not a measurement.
{"formula": "AlMoO4", "space_group": "Cmmm", "property": "orbital make-up of the electronic states", "method": {"name": "r²SCAN+U (U = 2.7 eV on Mo), with Löwdin's projections of the states", "program": "our DFT code", "known_error": "In our tests on eleven compounds of Cr to Ni, VASP's U, which acts on other orbitals than our DFT code's, gave the d states 1 to 9 points more of the valence edge, in one made the lowest empty state another band's, and moved the d states' centre up by up to 0.4 eV and the anion's p down by up to 0.6 in the five where those were compared, while another choice of orbitals often changes a share by 10 to 60% of itself."}, "notes": ["Our DFT code projects the states on free atoms' orbitals, made orthogonal by Löwdin's method, and our own script averages over energy, so counts and shares are approximate.", "A shell's centre is the mean energy of the middle 80% of its filled states, over all its element's atoms, and its marks are the means around their 10% and 90% points. Its count includes its share of the bonds, so a formally empty shell has one too.", "What a shell has below the lowest energy that is counted, as in the 2s bands of N, O and F, is left out, so its count can be short.", "Energies are from the valence-band top, and states are counted down to −12 eV. A shell may have gaps between its marks, so its centre is a mean and needn't be a level. Weight in a distant band can pull a mark far out, and the centre too.", "The U lowers the filled states of the shell that it acts on and raises the empty ones, so these figures depend on its size.", "The shares of the highest filled and the lowest empty state are means over any states that are degenerate with them. Those within 0.3 eV can differ, since a flatter band nearby can outweigh that state.", "The rest of the states lies in shells that aren't named, such as most elements' outer s, or in no orbital, as between the atoms. Most metals' empty p shells aren't projected on, so their neighbours' counts and shares take in part of that weight.", "The remaining notes are on the crystal's structure and ground state.", "The gap in r²SCAN+U may be too narrow, but a U on Mo or W can also open a gap in a crystal that is really a metal.", "r²SCAN+U can choose the wrong magnetic order, or give one to a crystal that really has none.", "A U can give moments to a compound with one d electron that really has none, as it does the metal SrVO₃, and VO₂, whose ions really pair."], "caution": "The crystal's structure or ground state is in some doubt; see the notes after the results.", "structure": {"cell": {"a": 6.29, "b": 6.439, "c": 2.964}, "sites": [["Al", "2a", 0, 0, 0], ["Mo", "2c", 0.5, 0, 0.5], ["O", "4h", 0.1978, 0, 0.5], ["O", "4i", 0, 0.2914, 0]], "relaxed_in": "r²SCAN+U (U = 2.7 eV on Mo)", "starting_structure": "a calculated one from the Alexandria database"}, "values": {"filled_shells": {"Al 3p": {"electrons_per_atom": 0.6, "centre_eV": -5.04, "lower_mark_eV": -6.9, "upper_mark_eV": -2.6}, "Mo 4d": {"electrons_per_atom": 3.5, "centre_eV": -4.46, "lower_mark_eV": -7.0, "upper_mark_eV": -0.6}, "O 2p": {"electrons_per_atom": 5.0, "centre_eV": -3.62, "lower_mark_eV": -6.4, "upper_mark_eV": -1.5}}, "shares_within_0.3_eV_of_the_valence_band_top_percent": {"Mo 4d": 50, "O 2p": 46, "Al 3p": 1, "the rest": 3}, "shares_within_0.3_eV_of_the_conduction_band_bottom_percent": {"Mo 4d": 68, "O 2p": 25, "Al 3p": 3, "the rest": 4}, "shares_of_the_highest_filled_state_percent": {"O 2p": 51, "Mo 4d": 46, "Al 3p": 1, "the rest": 2}, "shares_of_the_lowest_empty_state_percent": {"Mo 4d": 71, "O 2p": 18, "Al 3p": 6, "the rest": 5}}, "ground_state": {"method": "r²SCAN+U", "program": "our DFT code", "energy_above_hull_meV_per_atom": 23, "magnetic_order": "antiferromagnetic"}, "notes_on_the_results": {"notes": ["The remaining notes are on the crystal's structure and ground state.", "The electrons with a U may settle in several states, and this is the lowest that a search found in this cell.", "A U works against bonds between atoms of Mo or W, and favours moments in their place: in our tests with r²SCAN, it removed the pairs of MoO₂'s measured structure, and took the real La₂Mo₂O₇ from 9 to 67 meV per atom above the hull. Here such atoms have moments and lie near enough to bond, so those moments, the structure and any gap may be false, and the crystal may seem more stable than it is."]}, "run_times": {"this_property": ["Our DFT code, r²SCAN+U single point with density of states (12 atoms, 180 k-points, 1,690-point k-mesh for the density of states, spin-polarised): 23 s on 16 vCPUs (AMD EPYC)."]}}